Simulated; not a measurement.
{"formula": "Cs2BaCd2O4", "space_group": "C2/m", "property": "orbital make-up of the electronic states", "method": {"name": "r²SCAN, with Löwdin's projections of the states", "program": "our DFT code", "known_error": "In our tests on 61 crystals, our DFT code and VASP agreed within 0.05 eV on a centre and 1 point on a share nine times in ten, but another choice of orbitals often changes a share by 10 to 60% of itself, and typically moves a centre by 0.1 eV, or by 0.3 for an early metal's d and 0.7 for a metal's p."}, "notes": ["Our DFT code projects the states on free atoms' orbitals, made orthogonal by Löwdin's method, and our own script averages over energy, so counts and shares are approximate.", "A shell's centre is the mean energy of the middle 80% of its filled states, over all its element's atoms, and its marks are the means around their 10% and 90% points. Its count includes its share of the bonds, so a formally empty shell has one too.", "What a shell has below the lowest energy that is counted, as in the 2s bands of N, O and F, is left out, so its count can be short.", "In our tests against measurement (in arXiv:1505.05245 and arXiv:2007.11150), r²SCAN put the d states of Zn and Cd 1.6 to 3.2 eV too high.", "The shares of the highest filled and the lowest empty state are means over any states that are degenerate with them. Those within 0.3 eV can differ, since a flatter band nearby can outweigh that state.", "The empty d shell of Ba is projected on for the shares, and not for the counts.", "The empty d shell of Cs isn't projected on, so the other atoms' shares take in part of that weight.", "The d shell of Ba is wide enough to take in part of the neighbours' states, so its weight in the filled states can be too high.", "These states are calculated without spin–orbit coupling, which would split Ba 5p and Cs 5p.", "The remaining notes are on the crystal's structure and ground state.", "The gap of an oxide of Zn, Cd, In or tetravalent Sn in r²SCAN is often half the real one."], "caution": "Some of these results are doubtful; see the notes after them.", "structure": {"cell": {"a": 13.685, "b": 3.98, "c": 9.909, "beta": 130.98}, "sites": [["Cs", "4i", 0.1662, 0, 0.7687], ["Ba", "2a", 0, 0, 0], ["Cd", "4i", 0.3653, 0, 0.6312], ["O", "4i", 0.2199, 0, 0.3462], ["O", "4i", 0.4428, 0, 0.125]], "relaxed_in": "r²SCAN", "starting_structure": "a guess, made by putting other elements into another crystal's structure, and relaxing or resizing it with learned potentials"}, "values": {"filled_shells": {"Cs 5p": {"electrons_per_atom": 5.9, "centre_eV": -7.93, "lower_mark_eV": -8.5, "upper_mark_eV": -7.3}, "Ba 5p": {"electrons_per_atom": 5.9, "centre_eV": -10.69, "lower_mark_eV": -10.9, "upper_mark_eV": -9.7}, "Cd 4d": {"electrons_per_atom": 9.9, "centre_eV": -6.92, "lower_mark_eV": -7.2, "upper_mark_eV": -6.2}, "O 2p": {"electrons_per_atom": 5.3, "centre_eV": -1.14, "lower_mark_eV": -3.7, "upper_mark_eV": -0.2}}, "shares_within_0.3_eV_of_the_valence_band_top_percent": {"O 2p": 89, "Cd 4d": 3, "Ba 5d": 1, "the rest": 6}, "shares_within_0.3_eV_of_the_conduction_band_bottom_percent": {"O 2p": 18, "Cd 4d": 2, "Ba 5d": 2, "the rest": 78}, "shares_of_the_highest_filled_state_percent": {"O 2p": 90, "Cd 4d": 4, "the rest": 6}, "shares_of_the_lowest_empty_state_percent": {"O 2p": 16, "Cd 4d": 3, "Ba 5d": 2, "the rest": 80}}, "ground_state": {"method": "r²SCAN", "program": "our DFT code", "energy_above_hull_meV_per_atom": 0, "magnetic_order": "none"}, "notes_on_the_results": {"notes": ["Energies are from the valence-band top, and states are counted down to −12 eV, or −17 for Cs 5p, Ba 5p and Cd 4d. A shell may have gaps between its marks, so its centre is a mean and needn't be a level. Weight in a distant band can pull a mark far out, and the centre too.", "The highest energy at which Cs 5p holds most of the states is −7.36 eV, and the next band begins 0.05 eV above that. The highest energy at which Ba 5p holds most of the states is −10.36 eV, and the next band begins 1.70 eV above that.", "The rest of the states lies in shells that aren't named, such as most elements' outer s, or in no orbital, as between the atoms. At the conduction-band bottom it is so large that the named shells are a poor description. Most metals' empty p shells aren't projected on, so their neighbours' counts and shares take in part of that weight."]}, "run_times": {"this_property": ["Our DFT code, r²SCAN single point with density of states, 2 runs (9 atoms, 7×7×7 k-mesh, 15×15×15 k-mesh for the density of states): 1.7 to 1.9 min each on 16 vCPUs (Intel Xeon).", "Of these, the runs added for the analysis of the shells (methods run: r²SCAN) used 30 vCPU-minutes.", "Of these, the runs added for the analysis of the band edges (methods run: r²SCAN) used 27 vCPU-minutes.", "A calculation may also rest on runs that weren't added for it."]}}